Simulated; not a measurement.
{"formula": "In2GaTiBr6", "space_group": "P-1", "property": "relaxed structure and formation energy", "method": {"name": "r²SCAN+U+rVV10 (U = 1.4 eV on Ti)", "program": "dft", "known_error": "On oxides and halides with a U in our tests, it missed measured formation enthalpies by 0.03 eV per atom and volumes by 2% on average. Its competing phases and elements may have used any of our builds. Put on one zero, their energies agreed within 0.13 meV per atom in nine of ten, but about one magnetic run in fifty ended in another state."}, "notes": ["A learned potential took the relaxation's first steps, and DFT finished it. No distortion of lower symmetry was looked for, except any that an order of spins or orbitals brings, so the crystal may be unstable against one.", "The hull is built from a list of measured and predicted phases of these elements, in the same method. Most of those were relaxed by a learned potential and then loosely by DFT, which in a few left the potential's cell as it was.", "The energies of the metals with a U, and of O₂, F₂ and Cl₂, each have a shift that is fitted to measured formation enthalpies.", "A label such as Br1 counts that element's sites, in the structure's order.", "Our list of phases has no other structure of this formula, so none was compared.", "In our tests on five chlorides and bromides, the gap in r²SCAN with a U was up to 1.5 eV too narrow.", "r²SCAN+U+rVV10 can choose the wrong magnetic order, or give one to a crystal that really has none.", "A U can give moments to a compound with one d electron that really has none, as it does the metal SrVO₃, and VO₂, whose ions really pair.", "With a U, an order of the d orbitals can distort a crystal far more than it really does."], "caution": "Some of these results are doubtful; see the notes after them.", "values": {"formation_energy_eV_per_atom": -0.935, "energy_above_hull_meV_per_atom": 67, "band_gap_eV": 1.26, "gap_is_direct": false, "least_direct_gap_eV": 1.45, "density_g_per_cm3": 4.38, "volume_Å3_per_atom": 31.35, "magnetic_order": "ferromagnetic", "kind_of_order_is_decided_in_this_method": false, "net_moment_μB_per_formula_unit": 1.0, "dimensions_of_bonding": 3, "is_polar": false, "nearest_neighbours_Å": {"Ti–Br": 2.56, "Ga–Br": 3.03, "In–Br": 3.24}, "neighbours": {"In": "6 Br at 3.24 to 3.39 Å [1 more Br at 4.00 Å]", "Ga": "6 Br (2 at 3.03 and 4 at 3.04 Å) [GaBr₆ octahedron, angles 77 to 103°]", "Ti": "6 Br (2 at 2.56, 2 at 2.60 and 2 at 2.61 Å) [TiBr₆ octahedron]", "Br1": "1 Ti at 2.61 Å, 1 Ga at 3.04 Å and 2 In at 3.24 and 3.29 Å", "Br2": "1 Ti at 2.60 Å, 1 Ga at 3.03 Å and 2 In at 3.27 and 3.37 Å", "Br3": "1 Ti at 2.56 Å, 1 Ga at 3.04 Å and 2 In at 3.38 and 3.39 Å"}, "lowest_mixture_of_other_formulas": [{"formula": "TiBr3", "space_group": "P-1", "share_of_atoms": 0.4, "formation_energy_eV_per_atom": -1.432, "structure_is_from": "the Materials Project"}, {"formula": "InBr", "space_group": "Cmcm", "share_of_atoms": 0.3, "formation_energy_eV_per_atom": -0.741, "structure_is_from": "the Materials Project"}, {"formula": "InGaBr3", "space_group": "P2_1/c", "share_of_atoms": 0.25, "formation_energy_eV_per_atom": -0.829, "structure_is_from": "OQMD"}, {"formula": "Ga", "share_of_atoms": 0.05}], "energy_above_that_mixture_meV_per_atom": 67}, "structure": {"cell": {"a": 7.254, "b": 7.255, "c": 7.324, "alpha": 66.93, "beta": 66.82, "gamma": 67.29}, "sites": [["In", "2i", 0.2512, 0.2705, 0.255], ["Ga", "1a", 0, 0, 0], ["Ti", "1h", 0.5, 0.5, 0.5], ["Br", "2i", 0.1774, 0.6947, 0.3553], ["Br", "2i", 0.2962, 0.6434, 0.8206], ["Br", "2i", 0.3608, 0.179, 0.6962]], "relaxed_in": "r²SCAN+U+rVV10 (U = 1.4 eV on Ti)", "before_relaxation": {"source": "a calculated one from the Alexandria database", "space_group": "R3", "cell": {"a": 7.805, "c": 19.367}, "sites": [["In", "3a", 0, 0, 0], ["In", "3a", 0, 0, 0.4897], ["Ga", "3a", 0, 0, 0.2117], ["Ti", "3a", 0, 0, 0.7032], ["Br", "9b", 0.0288, 0.4312, 0.4434], ["Br", "9b", 0.097, 0.7227, 0.2877]]}}, "notes_on_the_results": {"notes": ["Another state ties with parallel spins, which are shown by convention.", "The crystal's relaxation moved far from the starting structure.", "The crystal's relaxation began in space group R3 with 10 atoms in the primitive cell, and didn't keep that symmetry.", "Through its 6 Br, In shares a face with 1 Ti, edges with 3 In and 3 Ga, and corners with 3 Ti. Through its 6 Br, Ga shares edges with 6 In, and corners with 6 Ti. Through its 6 Br, Ti shares faces with 2 In, and corners with 6 In and 6 Ga.", "The formation energy is relative to fcc In, α-Ga, Ti's fitted energy and solid Br₂.", "The magnetic order is undecided, since the lowest states are too close to rank with confidence. The spins lie 7.3 Å or more apart and hardly couple, so they would be paramagnetic at all but the lowest temperatures.", "The gap depends on the order: in r²SCAN+U+rVV10 and on the same k-points, another state, with opposed spins and no net moment, has a gap that is 0.15 eV wider.", "Occupations of the d shells' natural orbitals, out of 1 for each spin, with U = 1.4 eV on Ti: Ti, majority 0.99, 0.30, 0.24, 0.11 × 2 and minority 0.25, 0.22, 0.09 × 2, 0.06.", "The electrons with a U may settle in several states, and this is the lowest that a search found in this cell. The orbitals with a U have less symmetry than the starting structure, and the atoms were free to follow.", "The band gap is indirect, from a point near k = (0.54, 0.5, 0.39) to the zone-boundary point k = (0.5, 0, 0). Both edges of the gap belong to the majority spin. The least direct gap within one spin lies at the zone-boundary point k = (0.5, 0.5, 0.5). Here k is in the reciprocal axes of the conventional cell."]}, "run_times": {"relaxation_and_ground_state": ["The learned potential PET-MAD, first guess at the structure, which DFT may not use (10 atoms): 17 s on 4 vCPUs (AMD EPYC).", "r²SCAN+U+rVV10 single point (10 atoms, 3×3×3 k-mesh, spin-polarised): 1.8 min on 4 vCPUs (Intel Xeon).", "r²SCAN+U+rVV10 search for the lowest filling of the orbitals, 3 runs (10 atoms, spin-polarised, light settings): from 4.3 min (12 k-points) to 7.4 min (2×2×2 k-mesh) on 4 vCPUs (Intel Xeon), summing to 18 min.", "r²SCAN+U+rVV10 single point, 6 runs (10 atoms): from 31 s (3×3×3 k-mesh, spin-polarised, light settings) to 72 s (3×3×3 k-mesh, spin-polarised) on 4 vCPUs (Intel Xeon), summing to 4.8 min.", "r²SCAN+U+rVV10 single point, 21 runs (spin-polarised): from 8 s (10 atoms, 36 k-points) to 50 s (20 atoms, 24 k-points, light settings) on 16 vCPUs, summing to 9.1 min.", "r²SCAN+U+rVV10 relaxation, 6 runs (spin-polarised): from 21 s (10 atoms, 36 k-points, 4 steps) to 3.6 min (10 atoms, 36 k-points, 16 steps) on 16 vCPUs, summing to 9.0 min.", "r²SCAN+U+rVV10 single point with band energies, 3 runs (10 atoms, 144 k-points, spin-polarised): from 23 s (bands at 144 k-points) to 42 s (bands at 30 k-points) on 16 vCPUs, summing to 1.7 min.", "Together these used 6.9 vCPU-hours."]}}